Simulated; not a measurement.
{"formula": "In6Sn", "space_group": "R-3", "property": "Bader charges", "method": {"name": "r²SCAN, with Bader's analysis of the density", "program": "our DFT code", "known_error": "In our tests on over 100 crystals, our DFT code's and VASP's mean charges of an element differed by 0.01 e in the median, and by about 0.3 e at most, in perchlorates, where our DFT code's match a calculation with all the electrons."}, "notes": ["A Bader charge is not an oxidation state: in a salt it's usually smaller, and in an alloy it also counts how the atoms share the space.", "Our own script averages the atoms' charges, and gives any maximum of the density on a bond between two like atoms of a non-metal or metalloid to those atoms.", "Electrons between the atoms, as in an electride, count as an atom's unless the density has a maximum there.", "The values leave out spin–orbit coupling.", "The remaining notes are on the crystal's structure and ground state.", "r²SCAN puts grey tin, the reference for Sn, about 0.1 eV per atom too far below white tin, the metal (against the real difference in Mehl et al., arXiv:2010.07168). So a metal's formation energy can be about 0.1 eV too high for each Sn atom, as our fit to measured intermetallics also finds, with a wide scatter. That changes its energy above the hull only where elemental Sn is a competing phase."], "caution": "The crystal's structure or ground state is in some doubt; see the notes after the results.", "structure": {"cell": {"a": 14.569, "c": 3.075}, "sites": [["In", "18f", 0.0478, 0.2416, 0.958], ["Sn", "3a", 0, 0, 0]], "relaxed_in": "r²SCAN", "starting_structure": "a calculated one from the Alexandria database"}, "values": {"mean_charges_e": {"In": 0.02, "Sn": -0.1}, "mean_basin_volumes_Å3": {"In": 26.5, "Sn": 29.3}}, "ground_state": {"method": "r²SCAN", "program": "our DFT code", "energy_above_hull_meV_per_atom": 37, "magnetic_order": "none"}, "notes_on_the_results": {"notes": ["The remaining notes are on the crystal's structure and ground state.", "The crystal's relaxation moved far from the starting structure."]}, "run_times": {"this_property": ["Our DFT code, r²SCAN single point with Bader charges (7 atoms, 625 k-points): 26 s on 4 vCPUs (AMD EPYC)."]}}